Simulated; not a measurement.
{"fragment": "CH2NH2", "formula": "CH4N", "face": "NiSi(010)", "about": "Part of a network of reactions for the thermal atomic layer deposition of NiSi on itself. The slab was cut from the crystal at rev-vdW-DF2's lattice (a = 5.156, b = 3.364, c = 5.600 Å), and is 6.7 Å thick, with its lowest 40% of atoms held and Ni and Si outermost. In rev-vdW-DF2 its surface energy is 16% above that of the lowest face that was tried, (111), at chemical potentials midway between those of the film's equilibria with its two neighbouring solids. In rev-vdW-DF2's tests of this slab with Cl, CO and an adatom, a finer k-mesh than the energies' moved an energy of adsorption by up to 0.01 eV (0.9%), a wider cell (where the site was the same) by 0.05 eV (3.9%), and more held layers by 0.03 eV (2.3%), where the percentages are of those energies' mean size. Large adsorbates in the wide cell also shift the top atoms sideways, by up to 0.5 Å, which those tests don't cover. ", "method": "Plane-wave PAW DFT. rev-vdW-DF2 made the structures and vibrations, from starts that learned potentials proposed, and r²SCAN+rVV10, optB88-vdW and RPBE are single points on those structures. optB88-vdW is close kin to rev-vdW-DF2, so their agreement shows little, and RPBE has no dispersion, so it binds large fragments too weakly. A star marks what is adsorbed. Each fragment is alone in its cell on a clean face, where a film that grows is crowded and rough. Energies are electronic, with no zero-point energy unless they say so. The slab is Ni40Si40, with its lowest 32 atoms held, in a cell of 1.16 nm² by 22.5 Å, with a dipole correction. Its k-mesh is 2×2 shifted for structures and 3×3 shifted for energies, which are extrapolated from a Gaussian smearing of 0.2 eV. Each energy had a search for lower electronic states. rev-vdW-DF2's also tested for a magnet, and the other methods have spin only where it found one. Free molecules and solids were relaxed in rev-vdW-DF2 too, in cells and meshes of their own, and each method has one cutoff for them and the slab. Atoms count as bonded within 1.22 times the sum of their covalent radii plus 0.1 Å, and hollows of different stacking aren't told apart. Wavenumbers are with the slab held still, so by the reduced mass the stretch of a bond to one of its atoms is too low, by up to about half where that atom is much the lighter.", "search": "The learned potential PET-MAD relaxed 40 starts, which were made by docking it at random sites. It then tried 16 changes to the lowest. Another learned potential relaxed 96 more starts. DFT relaxed 3 of the proposed structures.", "known_errors": ["Against 9 binding energies of H, O and small molecules on Ru, Rh and Ir, derived from measurements, the mean absolute error was 0.33 eV (29% of the mean size) in rev-vdW-DF2, 0.49 (43%) in r²SCAN+rVV10, 0.33 (29%) in optB88-vdW and 0.29 (25%) in RPBE. In rev-vdW-DF2, all of them were too strong. RPBE's error is mostly that of NH₃ and two alkanes, which it binds too weakly or not at all. In rev-vdW-DF2, 7 differences between them of over 0.2 eV (0.61 on average) were 25% off, and 100% had the right sign. So rev-vdW-DF2 missed our pass mark (0.2 eV and 25%, with differences under 50% off and 85% right in sign). Trends between faces are barely tested. No measured case had a halogen, a precursor or a large ligand, or was on Mo or a compound.", "A random 75 early fragments were searched again, about three times as hard and from another seed. In rev-vdW-DF2 that found a state over 0.1 eV lower (3% of a mean formation energy) in 6 of them, by at most 0.8 eV. The larger ones among them had had about 50 to 65 starts on PET-MAD, where later ones have 112."], "formation_energy_eV": {"reaction": "CH4(g) + NH3(g) → CH2NH2* + 1.5 H2(g)", "rev-vdW-DF2": -0.34, "r²SCAN+rVV10": -0.48, "optB88-vdW": -0.31, "RPBE": 0.56, "range": "1.04 eV, 246% of their mean size (0.17 eV without RPBE)", "signs": "differ, but only by RPBE's"}, "in_rev-vdW-DF2": {"bonded": "C to 1 Si; N to 1 Si", "bonds_to_the_slab_Å": {"C1–Si(s)": [1.95], "N4–Si(s)": [1.98]}, "own_bonds_Å": {"C1–H2": 1.1, "C1–H3": 1.1, "C1–N4": 1.5, "N4–H5": 1.03, "N4–H6": 1.04}, "bader_charge_e": -0.71, "bader_charges_e": {"C1": -0.34, "H2": 0.03, "H3": 0.04, "N4": -1.2, "H5": 0.39, "H6": 0.38}, "work_function_eV": {"clean": 5.01, "with_it": 4.23}, "largest_move_of_a_slab_atom_Å": 0.16, "poses_and_their_eV_above_it_on_the_structures_mesh": [["C to 1 Si; N to 1 Si", 0.0], ["C to 1 Si; N to 1 Si", 0.1], ["C to 1 Si; N to 1 Ni", 0.33]], "structure_Å": "C1 0.00 0.00 1.71; H2 0.66 0.17 2.57; H3 -0.95 0.53 1.88; N4 -0.31 -1.47 1.61; H5 -0.82 -1.81 2.43; H6 0.58 -2.01 1.54; Si(s) 0.82 0.65 0.07; Si(s) -1.31 -1.81 -0.06"}, "run_times": ["a search for a fragment's poses with the learned potential PET-MAD (86 atoms): 256 s on 16 vCPUs (Intel Xeon).", "relaxations with a learned potential, and not DFT (86 atoms): 11 s on one shared H100.", "rev-vdW-DF2 relaxation of a slab, 4 runs (80 to 86 atoms): 40 to 187 s each on 16 vCPUs (AMD EPYC, Intel Xeon).", "rev-vdW-DF2 single point on a slab, with a search for lower electronic states, 3 runs (80 to 86 atoms): 25 to 330 s each on 16 vCPUs (AMD EPYC, Intel Xeon).", "r²SCAN+rVV10 single point on a slab, with a search for lower electronic states, 2 runs (80 to 86 atoms): 207 to 243 s each on 16 vCPUs (Intel Xeon).", "optB88-vdW single point on a slab, with a search for lower electronic states, 2 runs (80 to 86 atoms): 48 to 145 s each on 16 vCPUs (Intel Xeon).", "RPBE single point on a slab, with a search for lower electronic states, 2 runs (80 to 86 atoms): 28 to 131 s each on 16 vCPUs (AMD EPYC, Intel Xeon).", "rev-vdW-DF2 force constants of an adsorbate by finite differences in the DFT code (86 atoms): 737 s on 16 vCPUs (AMD EPYC)."]}